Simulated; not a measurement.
{"series": "A free film of a compound in the phase polar orthorhombic (Pca2₁) with (111) faces, 10 layers of cations thick, at its crystal's own lattice, with 1 × (OH⁻ added on the polarisation's positive face and H⁺ added on its negative one) in the cell", "what_changes": "the compound", "about": "These values are gathered from the members' own records, and the series may have further members that aren't given here. A pair of members is compared in the methods that have both. The methods disagree on it if two put it in opposite orders, each by more than any stated margin, and it's otherwise too close to tell if one is within that margin. Signs are counted likewise. A percentage is null where the mean size is within the margin. Agreement between methods doesn't show that they're right.", "quantities": [{"quantity": "the mean surface energy of its two faces, against free H2O at 0 K, in J/m²", "methods_and_checks": ["Single points, in VASP unless another code is named, on r²SCAN+rVV10 structures that the learned potential PET-MAD searched, at 0 K with static nuclei. One-shot HSE06 is HSE06's energy and levels on r²SCAN+rVV10's orbitals, without self-consistency. It hasn't been checked against measurements. A search with twice the effort, from another seed, found a lower form, by over 0.02 J/m², in 3 of 34 films with an ending or moved ions that keep their phase. The largest gain was 0.09 J/m², or 8% of their mean surface energy. The records give the forms so found, but a film with no such start may have missed as much."], "members": [{"member": "HfO2", "r²SCAN+rVV10": 1.285, "r²SCAN": 1.061, "PBEsol": 0.999, "LDA": 1.172, "one-shot HSE06": 0.971}, {"member": "ZrO2", "note": "The bare film that its change counts from is only metastable, 0.02 J/m² over one that has left the phase, in r²SCAN+rVV10.", "r²SCAN+rVV10": 1.167, "r²SCAN": 0.964, "PBEsol": 0.93, "LDA": 1.095, "one-shot HSE06": 0.916}, {"member": "Hf0.5Zr0.5O2", "r²SCAN+rVV10": 1.228, "r²SCAN": 1.015, "PBEsol": 0.967, "LDA": 1.138, "one-shot HSE06": 0.951}], "agreement": {"margin": 0.02, "all methods": {"on_each_member's_sign": {"agree": 3, "disagree": 0}, "on_each_pair's_order": {"agree": 2, "disagree": 0, "too_close_to_tell": 1}}, "r²SCAN against r²SCAN+rVV10": {"on_each_member's_sign": {"agree": 3, "disagree": 0}, "on_each_pair's_order": {"agree": 3, "disagree": 0}, "mean_difference": -0.213, "mean_absolute_difference_as_percent_of_the_mean_size": 17.4, "mean_absolute_difference_in_changes_between_members_as_percent_of_their_mean_size": 17.8}, "PBEsol against r²SCAN+rVV10": {"on_each_member's_sign": {"agree": 3, "disagree": 0}, "on_each_pair's_order": {"agree": 3, "disagree": 0}, "mean_difference": -0.261, "mean_absolute_difference_as_percent_of_the_mean_size": 21.3, "mean_absolute_difference_in_changes_between_members_as_percent_of_their_mean_size": 41.5}, "LDA against r²SCAN+rVV10": {"on_each_member's_sign": {"agree": 3, "disagree": 0}, "on_each_pair's_order": {"agree": 3, "disagree": 0}, "mean_difference": -0.0917, "mean_absolute_difference_as_percent_of_the_mean_size": 7.5, "mean_absolute_difference_in_changes_between_members_as_percent_of_their_mean_size": 34.7}, "one-shot HSE06 against r²SCAN+rVV10": {"on_each_member's_sign": {"agree": 3, "disagree": 0}, "on_each_pair's_order": {"agree": 2, "disagree": 0, "too_close_to_tell": 1}, "mean_difference": -0.281, "mean_absolute_difference_as_percent_of_the_mean_size": 22.9, "mean_absolute_difference_in_changes_between_members_as_percent_of_their_mean_size": 53.4}}}, {"quantity": "the film's energy over the compound's usual crystal, against free H2O at 0 K, in meV per cation", "methods_and_checks": ["Single points, in VASP unless another code is named, on r²SCAN+rVV10 structures that the learned potential PET-MAD searched, at 0 K with static nuclei. One-shot HSE06 is HSE06's energy and levels on r²SCAN+rVV10's orbitals, without self-consistency. It hasn't been checked against measurements. A search with twice the effort, from another seed, found a lower form, by over 0.02 J/m², in 3 of 34 films with an ending or moved ions that keep their phase. The largest gain was 0.09 J/m², or 8% of their mean surface energy. The records give the forms so found, but a film with no such start may have missed as much."], "members": [{"member": "HfO2", "r²SCAN+rVV10": 224.9, "r²SCAN": 210.4, "PBEsol": 200.0, "LDA": 212.8, "one-shot HSE06": 208.0}, {"member": "ZrO2", "note": "The bare film that its change counts from is only metastable, 0.02 J/m² over one that has left the phase, in r²SCAN+rVV10.", "r²SCAN+rVV10": 201.5, "r²SCAN": 187.7, "PBEsol": 185.1, "LDA": 196.5, "one-shot HSE06": 193.2}, {"member": "Hf0.5Zr0.5O2", "r²SCAN+rVV10": 212.6, "r²SCAN": 198.4, "PBEsol": 192.2, "LDA": 204.5, "one-shot HSE06": 200.9}], "agreement": {"margin": 3.0, "all methods": {"on_each_member's_sign": {"agree": 3, "disagree": 0}, "on_each_pair's_order": {"agree": 3, "disagree": 0}}, "r²SCAN against r²SCAN+rVV10": {"on_each_member's_sign": {"agree": 3, "disagree": 0}, "on_each_pair's_order": {"agree": 3, "disagree": 0}, "mean_difference": -14.2, "mean_absolute_difference_as_percent_of_the_mean_size": 6.7, "mean_absolute_difference_in_changes_between_members_as_percent_of_their_mean_size": 3.0}, "PBEsol against r²SCAN+rVV10": {"on_each_member's_sign": {"agree": 3, "disagree": 0}, "on_each_pair's_order": {"agree": 3, "disagree": 0}, "mean_difference": -20.6, "mean_absolute_difference_as_percent_of_the_mean_size": 9.7, "mean_absolute_difference_in_changes_between_members_as_percent_of_their_mean_size": 36.3}, "LDA against r²SCAN+rVV10": {"on_each_member's_sign": {"agree": 3, "disagree": 0}, "on_each_pair's_order": {"agree": 3, "disagree": 0}, "mean_difference": -8.4, "mean_absolute_difference_as_percent_of_the_mean_size": 3.9, "mean_absolute_difference_in_changes_between_members_as_percent_of_their_mean_size": 30.3}, "one-shot HSE06 against r²SCAN+rVV10": {"on_each_member's_sign": {"agree": 3, "disagree": 0}, "on_each_pair's_order": {"agree": 3, "disagree": 0}, "mean_difference": -12.3, "mean_absolute_difference_as_percent_of_the_mean_size": 5.8, "mean_absolute_difference_in_changes_between_members_as_percent_of_their_mean_size": 36.8}}}, {"quantity": "the film's gap, in eV", "methods_and_checks": ["Single points, in VASP unless another code is named, on r²SCAN+rVV10 structures that the learned potential PET-MAD searched, at 0 K with static nuclei. One-shot HSE06 is HSE06's energy and levels on r²SCAN+rVV10's orbitals, without self-consistency. The crystals' ionisation energies in HSE06, one-shot or self-consistent, against 9 from photoemission on oxides and GaN: 7% off on average (our mark is 10%), and 3 are too large in size; the changes between them are 71% off (mark 50%), and 24 of 27 go the right way. This missed our marks. A search with twice the effort, from another seed, found a lower form, by over 0.02 J/m², in 3 of 34 films with an ending or moved ions that keep their phase. The largest gain was 0.09 J/m², or 8% of their mean surface energy. The records give the forms so found, but a film with no such start may have missed as much. With hydrogen on the faces, the levels depend on which of several nearly tied arrangements is lowest. In 33 of our first 94 watered films with several forms, those within 0.1 eV of each other differed by over 0.5 eV in the vacuum's step, and by up to 1.9 eV, or 30% of an ionisation energy. One-shot gaps are wider than self-consistent ones by 10% in TiO2, 32% in CeO2, and within 5% of them in our other compounds that had both."], "members": [{"member": "HfO2", "r²SCAN+rVV10": 4.12, "one-shot HSE06": 5.38}, {"member": "ZrO2", "note": "The bare film that its change counts from is only metastable, 0.02 J/m² over one that has left the phase, in r²SCAN+rVV10.", "r²SCAN+rVV10": 3.88, "one-shot HSE06": 5.12}, {"member": "Hf0.5Zr0.5O2", "r²SCAN+rVV10": 3.74, "one-shot HSE06": 4.99}], "agreement": {"margin": 0.05, "one-shot HSE06 against r²SCAN+rVV10": {"on_each_member's_sign": {"agree": 3, "disagree": 0}, "on_each_pair's_order": {"agree": 3, "disagree": 0}, "mean_difference": 1.25, "mean_absolute_difference_as_percent_of_the_mean_size": 31.9, "mean_absolute_difference_in_changes_between_members_as_percent_of_their_mean_size": 5.3}}}, {"quantity": "the crystal's ionisation energy through the film's faces, as their mean, in eV", "methods_and_checks": ["Single points, in VASP unless another code is named, on r²SCAN+rVV10 structures that the learned potential PET-MAD searched, at 0 K with static nuclei. One-shot HSE06 is HSE06's energy and levels on r²SCAN+rVV10's orbitals, without self-consistency. The crystals' ionisation energies in HSE06, one-shot or self-consistent, against 9 from photoemission on oxides and GaN: 7% off on average (our mark is 10%), and 3 are too large in size; the changes between them are 71% off (mark 50%), and 24 of 27 go the right way. This missed our marks. A search with twice the effort, from another seed, found a lower form, by over 0.02 J/m², in 3 of 34 films with an ending or moved ions that keep their phase. The largest gain was 0.09 J/m², or 8% of their mean surface energy. The records give the forms so found, but a film with no such start may have missed as much. With hydrogen on the faces, the levels depend on which of several nearly tied arrangements is lowest. In 33 of our first 94 watered films with several forms, those within 0.1 eV of each other differed by over 0.5 eV in the vacuum's step, and by up to 1.9 eV, or 30% of an ionisation energy. One-shot gaps are wider than self-consistent ones by 10% in TiO2, 32% in CeO2, and within 5% of them in our other compounds that had both."], "members": [{"member": "HfO2", "r²SCAN+rVV10": 6.77, "one-shot HSE06": 7.52}, {"member": "ZrO2", "note": "The bare film that its change counts from is only metastable, 0.02 J/m² over one that has left the phase, in r²SCAN+rVV10.", "r²SCAN+rVV10": 6.65, "one-shot HSE06": 7.39}, {"member": "Hf0.5Zr0.5O2", "r²SCAN+rVV10": 6.69, "one-shot HSE06": 7.44}], "agreement": {"margin": 0.05, "one-shot HSE06 against r²SCAN+rVV10": {"on_each_member's_sign": {"agree": 3, "disagree": 0}, "on_each_pair's_order": {"agree": 2, "disagree": 0, "too_close_to_tell": 1}, "mean_difference": 0.747, "mean_absolute_difference_as_percent_of_the_mean_size": 11.1, "mean_absolute_difference_in_changes_between_members_as_percent_of_their_mean_size": 8.3}}}, {"quantity": "the energy of the change from the bare film, against free H2O at 0 K, in eV for each pair of charges", "methods_and_checks": ["Single points, in VASP unless another code is named, on r²SCAN+rVV10 structures that the learned potential PET-MAD searched, at 0 K with static nuclei. One-shot HSE06 is HSE06's energy and levels on r²SCAN+rVV10's orbitals, without self-consistency. It hasn't been checked against measurements. A search with twice the effort, from another seed, found a lower form, by over 0.02 J/m², in 3 of 34 films with an ending or moved ions that keep their phase. The largest gain was 0.09 J/m², or 8% of their mean surface energy. The records give the forms so found, but a film with no such start may have missed as much."], "members": [{"member": "HfO2", "r²SCAN+rVV10": -3.778, "r²SCAN": -3.483, "PBEsol": -3.4, "LDA": -3.879, "one-shot HSE06": -3.055}, {"member": "ZrO2", "note": "The bare film that its change counts from is only metastable, 0.02 J/m² over one that has left the phase, in r²SCAN+rVV10.", "r²SCAN+rVV10": -3.288, "r²SCAN": -2.992, "PBEsol": -2.895, "LDA": -3.414, "one-shot HSE06": -2.607}, {"member": "Hf0.5Zr0.5O2", "r²SCAN+rVV10": -3.344, "r²SCAN": -3.074, "PBEsol": -3.005, "LDA": -3.432, "one-shot HSE06": -2.695}], "agreement": {"margin": 0.03, "all methods": {"on_each_member's_sign": {"agree": 3, "disagree": 0}, "on_each_pair's_order": {"agree": 2, "disagree": 0, "too_close_to_tell": 1}}, "r²SCAN against r²SCAN+rVV10": {"on_each_member's_sign": {"agree": 3, "disagree": 0}, "on_each_pair's_order": {"agree": 3, "disagree": 0}, "mean_difference": 0.287, "mean_absolute_difference_as_percent_of_the_mean_size": 8.3, "mean_absolute_difference_in_changes_between_members_as_percent_of_their_mean_size": 5.3}, "PBEsol against r²SCAN+rVV10": {"on_each_member's_sign": {"agree": 3, "disagree": 0}, "on_each_pair's_order": {"agree": 3, "disagree": 0}, "mean_difference": 0.37, "mean_absolute_difference_as_percent_of_the_mean_size": 10.7, "mean_absolute_difference_in_changes_between_members_as_percent_of_their_mean_size": 11.0}, "LDA against r²SCAN+rVV10": {"on_each_member's_sign": {"agree": 3, "disagree": 0}, "on_each_pair's_order": {"agree": 2, "disagree": 0, "too_close_to_tell": 1}, "mean_difference": -0.105, "mean_absolute_difference_as_percent_of_the_mean_size": 3.0, "mean_absolute_difference_in_changes_between_members_as_percent_of_their_mean_size": 7.8}, "one-shot HSE06 against r²SCAN+rVV10": {"on_each_member's_sign": {"agree": 3, "disagree": 0}, "on_each_pair's_order": {"agree": 3, "disagree": 0}, "mean_difference": 0.684, "mean_absolute_difference_as_percent_of_the_mean_size": 19.7, "mean_absolute_difference_in_changes_between_members_as_percent_of_their_mean_size": 15.1}}}, {"quantity": "the mean surface stress, in N/m", "methods_and_checks": ["Single points, in VASP unless another code is named, on r²SCAN+rVV10 structures that the learned potential PET-MAD searched, at 0 K with static nuclei. One-shot HSE06 is HSE06's energy and levels on r²SCAN+rVV10's orbitals, without self-consistency. It hasn't been checked against measurements. A search with twice the effort, from another seed, found a lower form, by over 0.02 J/m², in 3 of 34 films with an ending or moved ions that keep their phase. The largest gain was 0.09 J/m², or 8% of their mean surface energy. The records give the forms so found, but a film with no such start may have missed as much."], "members": [{"member": "HfO2", "r²SCAN+rVV10": 4.42}, {"member": "ZrO2", "note": "The bare film that its change counts from is only metastable, 0.02 J/m² over one that has left the phase, in r²SCAN+rVV10.", "r²SCAN+rVV10": 3.97}, {"member": "Hf0.5Zr0.5O2", "r²SCAN+rVV10": 4.32}]}, {"quantity": "the vacuum's level beside the polarisation's negative face, over that beside its positive one, in eV", "methods_and_checks": ["Single points, in VASP unless another code is named, on r²SCAN+rVV10 structures that the learned potential PET-MAD searched, at 0 K with static nuclei. One-shot HSE06 is HSE06's energy and levels on r²SCAN+rVV10's orbitals, without self-consistency. It hasn't been checked against measurements. A search with twice the effort, from another seed, found a lower form, by over 0.02 J/m², in 3 of 34 films with an ending or moved ions that keep their phase. The largest gain was 0.09 J/m², or 8% of their mean surface energy. The records give the forms so found, but a film with no such start may have missed as much. With hydrogen on the faces, the levels depend on which of several nearly tied arrangements is lowest. In 33 of our first 94 watered films with several forms, those within 0.1 eV of each other differed by over 0.5 eV in the vacuum's step, and by up to 1.9 eV, or 30% of an ionisation energy."], "members": [{"member": "HfO2", "r²SCAN+rVV10": -0.84, "r²SCAN": -0.84, "PBEsol": -0.76, "LDA": -0.73}, {"member": "ZrO2", "note": "The bare film that its change counts from is only metastable, 0.02 J/m² over one that has left the phase, in r²SCAN+rVV10.", "r²SCAN+rVV10": -0.62, "r²SCAN": -0.62, "PBEsol": -0.56, "LDA": -0.55}, {"member": "Hf0.5Zr0.5O2", "r²SCAN+rVV10": -0.94, "r²SCAN": -0.94, "PBEsol": -0.84, "LDA": -0.83}], "agreement": {"margin": 0.05, "all methods": {"on_each_member's_sign": {"agree": 3, "disagree": 0}, "on_each_pair's_order": {"agree": 3, "disagree": 0}}, "r²SCAN against r²SCAN+rVV10": {"on_each_member's_sign": {"agree": 3, "disagree": 0}, "on_each_pair's_order": {"agree": 3, "disagree": 0}, "mean_difference": 0.0, "mean_absolute_difference_as_percent_of_the_mean_size": 0.0, "mean_absolute_difference_in_changes_between_members_as_percent_of_their_mean_size": 0.0}, "PBEsol against r²SCAN+rVV10": {"on_each_member's_sign": {"agree": 3, "disagree": 0}, "on_each_pair's_order": {"agree": 3, "disagree": 0}, "mean_difference": 0.08, "mean_absolute_difference_as_percent_of_the_mean_size": 10.0, "mean_absolute_difference_in_changes_between_members_as_percent_of_their_mean_size": 12.5}, "LDA against r²SCAN+rVV10": {"on_each_member's_sign": {"agree": 3, "disagree": 0}, "on_each_pair's_order": {"agree": 3, "disagree": 0}, "mean_difference": 0.0967, "mean_absolute_difference_as_percent_of_the_mean_size": 12.1, "mean_absolute_difference_in_changes_between_members_as_percent_of_their_mean_size": 12.5}}}, {"quantity": "the polar shift in the film's middle, as a percentage of the crystal's", "methods_and_checks": ["Single points, in VASP unless another code is named, on r²SCAN+rVV10 structures that the learned potential PET-MAD searched, at 0 K with static nuclei. One-shot HSE06 is HSE06's energy and levels on r²SCAN+rVV10's orbitals, without self-consistency. It hasn't been checked against measurements. A search with twice the effort, from another seed, found a lower form, by over 0.02 J/m², in 3 of 34 films with an ending or moved ions that keep their phase. The largest gain was 0.09 J/m², or 8% of their mean surface energy. The records give the forms so found, but a film with no such start may have missed as much. With hydrogen on the faces, the levels depend on which of several nearly tied arrangements is lowest. In 33 of our first 94 watered films with several forms, those within 0.1 eV of each other differed by over 0.5 eV in the vacuum's step, and by up to 1.9 eV, or 30% of an ionisation energy."], "members": [{"member": "HfO2", "r²SCAN+rVV10": 103.0}, {"member": "ZrO2", "note": "The bare film that its change counts from is only metastable, 0.02 J/m² over one that has left the phase, in r²SCAN+rVV10.", "r²SCAN+rVV10": 103.0}, {"member": "Hf0.5Zr0.5O2", "r²SCAN+rVV10": 104.0}]}]}